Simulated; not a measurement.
{"formula": "TmCoGa5", "space_group": "P4/mmm", "property": "vacancy", "of": {"defect": "Co vacancy", "charge": 0}, "method": {"name": "r²SCAN supercell, relaxed in a fixed cell", "program": "our DFT code", "known_error": "In 25 pure metals the vacancy's energy was 0.3 eV from the measured one on average and up to 1.1 eV off; no alloy or metallic compound was checked, and of magnetic compounds only two oxides, whose O vacancies were 0.3 and 0.9 eV too high."}, "notes": ["It is in a supercell of 56 atoms that repeats every 10.7 Å.", "The 4f electrons of Tm are held in the core, so their moments are left out, and their number can't change beside a vacancy.", "In the compound the chemical potential of Co is at most its element's, and wherever it is lower, the vacancy costs less by as much.", "The remaining notes are on the crystal's structure and ground state.", "Tm is calculated as trivalent, with its 4f electrons held in the core, so their moment and levels are left out. Its PAW file is pslibrary's, regenerated with an added f projector that was set by agreement with VASP."], "structure": {"cell": {"a": 4.158, "c": 6.7}, "sites": [["Tm", "1a", 0, 0, 0], ["Co", "1b", 0, 0, 0.5], ["Ga", "1c", 0.5, 0.5, 0], ["Ga", "4i", 0, 0.5, 0.3096]], "relaxed_in": "r²SCAN", "starting_structure": "a calculated one from the Materials Project"}, "values": {"formation_energy_with_its_atom_put_in_its_element_eV": 1.55, "the_same_with_no_atom_moved_eV": 1.69, "element_as": "ferromagnetic fcc Co (space group Fm-3m, lower in r²SCAN than its usual form)", "change_of_net_moment_without_4f_moments_muB": 0.0}, "ground_state": {"method": "r²SCAN", "program": "our DFT code", "energy_above_hull_meV_per_atom": 0, "magnetic_order_without_4f_moments": "none"}, "notes_on_the_results": {"notes": ["Relaxing moves the nearest atoms: 8 Ga by 0.07 Å inwards.", "A learned potential (PET-OMat) gave DFT its first guess, and found no other low minimum by pushing the atoms around this vacancy."]}, "run_times": {"this_property": ["The learned potential PET-OMat, relaxations of a supercell with a vacancy (55 atoms, 1 defect position): 42 s on 16 vCPUs (AMD EPYC).", "Our DFT code, r²SCAN relaxation in a fixed cell, 2 runs (16 k-points): 25 s (56 atoms, 5 steps) and 26 s (55 atoms, 4 steps) on 16 vCPUs (Intel Xeon).", "Our DFT code, r²SCAN single point, 3 runs (55 atoms): from 29 s (16 k-points, spin-polarised) to 87 s (192 k-points) on 16 vCPUs (Intel Xeon), summing to 2.9 min.", "Our DFT code, r²SCAN single point, 3 runs: from 9 s (7 atoms, 128 k-points) to 60 s (55 atoms, 16 k-points) on 4 vCPUs (Intel Xeon), summing to 1.7 min.", "Together these used 77 vCPU-minutes.", "Its runs, timed or not, include those on the perfect crystal, but not any shared ones behind its element's energy."]}}